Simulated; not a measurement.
{"formula": "CuGeSe3", "space_group": "C2/m", "property": "optical response and colour of a metal", "method": {"name": "r²SCAN+rVV10", "program": "dft", "known_error": "In our tests on 21 metals, its reflectance near 633 nm missed the measured one by 4 percentage points in the median, but by 19 to 28 in copper, TiN and AuAl₂, and in an earlier test by 38 in VN."}, "notes": ["The spectrum is that of independent particles, without local fields or spin–orbit coupling. The free electrons' damping isn't calculated, but taken as 0.1 eV. The transitions between bands are smeared by 0.1 eV, and their lifetimes, which would smooth peaks and dips, are left out.", "A reflectance is a flat surface's at normal incidence, and the colour is that of its mirror reflection in daylight. They and ε are means over polarisations. The film is free-standing and has that mean ε, and the sunlight is AM1.5G. The sphere is far smaller than the wavelength, and a value for a range is a mean over photon energy.", "r²SCAN+rVV10 puts the filled d bands of Cu too high, so any transitions from them begin too low, in a true metal by some tenths of an eV. Local fields would change ε most for light polarised perpendicular to its layers.", "The lowest plasmon is taken as the first energy at which ε₁ rises through zero with an ε₂ under 2, or under 5 if that zero is sharp. The strongest peak of energy loss can lie far higher. Over 8 eV ε₁ often grazes zero, so the plasmon can be many eV wide, and another zero could have counted. Its energy hasn't been tested against measurement."], "structure": {"cell": {"a": 12.863, "b": 3.616, "c": 9.907, "beta": 95.34}, "sites": [["Cu", "4i", 0.1424, 0, 0.3988], ["Ge", "4i", 0.43, 0, 0.2212], ["Se", "4i", 0.1356, 0, 0.9173], ["Se", "4i", 0.3533, 0, 0.4342], ["Se", "4i", 0.3848, 0, 0.7621]], "relaxed_in": "r²SCAN+rVV10", "starting_structure": "a calculated one from the Alexandria database"}, "values": {"unscreened_plasma_energy_of_free_electrons_eV": 2.29, "least_unscreened_plasma_energy_over_polarisations_eV": 0.97, "polarisation_of_plasmon_and_onset": "in the direction in which the crystal conducts best", "lowest_plasmon_eV": 18.4, "interband_onset_eV": null, "reflectance_percent": {"450 nm": 32, "550 nm": 31, "633 nm": 36, "650 nm": 37}, "permittivity_at_633_nm": {"ε1": 5.6, "ε2": 7.7}, "interband_ε2": {"0.5 eV": 3.2, "0.75 eV": 7.1, "1 eV": 10, "1.25 eV": 6.5, "1.5 eV": 6.2, "2 eV": 7.1, "3 eV": 5.9, "5 eV": 8.4}, "colour_CIELAB": {"L*": 63, "a*": 4, "b*": 1, "C*": 4}, "sunlight_absorbed_by_an_opaque_piece_percent": 66, "daylight_through_a_10_nm_film_percent": 49, "width_of_hyperbolic_range_eV": 0.15, "absorption_of_a_small_sphere_in_water_um2_per_um3": {"400 to 700 nm": 14, "700 to 1350 nm": 5.3}, "mean_interband_ε2_from_800_to_2500_nm": 7.0}, "ground_state": {"method": "r²SCAN+rVV10", "program": "dft", "energy_above_hull_meV_per_atom": 62, "magnetic_order": "none"}, "notes_on_the_results": {"notes": ["The free electrons' plasma energy is 2.29 eV (2.9 along b, 2.5 along c and 1.0 perpendicular to the bc plane). The plasmon is given for light polarised in the direction in which the crystal conducts best. That polarisation's ε₁ first rises through zero at 0.59 eV, but with an ε₂ of 8.7 that is too damped to count as a plasmon. The lowest zero that is sharp, or has little loss, is the plasmon at 18.40 eV.", "Up to 8 eV, the mean ε₂ of the transitions between bands has local peaks of 10 at 1.0 eV, 8.8 at 1.8 eV, 8.7 at 2.6 eV and 10 at 5.5 eV. For light polarised in the direction in which the crystal conducts best, the ε₂ of the transitions between bands is already over 1 at 0.3 eV, the lowest energy that is looked at, so no onset is given. A clear window, in which it stays under 1 just above the plasmon, is looked for only where the plasmon lies under 5 eV.", "At 633 nm, depending on the polarisation, the reflectance runs from 31 to 40%, a contrast of 9 points.", "Between 0.5 and 5 eV, a small sphere of it in water absorbs with its most prominent peak at 2.96 eV, where its cross-section for each volume is 19 μm² per μm³ and ε is 1.4 + 7.8i for the polarisation that absorbs most. By 5 eV that cross-section has risen further, to 33. The sphere's plasmon needs ε₁ near −3.5 and a small ε₂.", "From 0.37 eV to 0.52 eV the crystal is hyperbolic: ε₁ is negative for one polarisation and positive for another, and in both larger in size than ε₂. The loss matters least at 0.44 eV, where ε is −21 + 12i along b and 6.2 + 4.5i at 3° from a. Its lower end is set by the positive ε₁, and just beyond it ε is 4.0 + 4.0i perpendicular to the bc plane. Its upper end is set by the negative ε₁, and just beyond it ε is −6.0 + 6.6i nearly perpendicular to the ab plane."]}, "run_times": {"this_property": ["r²SCAN+rVV10 single point with independent-particle optics (10 atoms, 288 k-points, 144-point k-mesh for the optics, 147 bands, k·p interpolation between the k-points): 48 s on 16 vCPUs (AMD EPYC)."]}}